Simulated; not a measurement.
{"material": "amorphous Ta₂O₅", "defect": "S in place of Ta", "method": "These results are calculated by density functional theory, in the hybrid HSE06 unless a key names another functional. The film is modelled by 6 periodic cells, with no surface, which were chosen from 8 for a low energy and a wide gap. First the learned potential PET-MAD-S 1.6 quenched them from the melt at about 70 K/ps, with springs to keep hot anions from pairing. r²SCAN then aged each by keeping whichever of over 100 local disturbances lowered it, and r²SCAN+rVV10 relaxed it to zero stress. Plain r²SCAN then relaxed its atoms once more. Each site is a random Ta atom of a cell. The film only relaxes about the defect, and isn't melted or annealed with it, so an impurity that was there during growth may be bonded otherwise. Our plane-wave PAW DFT code relaxed each charge at fixed volume and spin, first in r²SCAN (500 eV) from distorted starts and from the neighbouring charges' structures, and then in HSE06 (450 eV) from the best of those, at Γ. Spin–orbit coupling and zero-point motion are left out. Charged cells have Kumagai and Oba's correction, and vertical levels that of Gake et al., both in our own code, with the film's dielectric constants from perturbation theory in r²SCAN, at Γ in one to three of its cells.", "known_error": "In our tests, mostly on vacancies, H and main-group guests in oxides and nitrides, a site's thermodynamic level in HSE06 moved by 0.05 eV in VASP at the same structures (root mean square), by 0.2 in a cell four times as large, and by 0.2 with 60% more starts, which moved a mean of six sites by 0.1. Most hardly moved, and a few by 1 eV or more. Those starts moved HSE06's vertical levels by 0.4 eV, and formation energies in both HSE06 and r²SCAN by 0.2, apart from two sites in Si₃N₄. Where we compared them, HSE06's gaps of such cells lay from about 1.5 eV under measured ones (SiO₂ and AlN) to about 1 over (Nb₂O₅), so whether a level near an edge is in a real film's gap isn't settled.", "check_against_measurements": "In HSE06, eleven vertical levels in amorphous oxides were 0.9 eV from measured absorption, photoemission and detrapping energies (root mean square), which misses our bar of 0.6, though an absorption also has the attraction that these leave out. The error in a change was 1.2 eV, against 2.1 for predicting none. HSE06's thermodynamic levels in two silicate glasses failed against redox potentials in melts: under 80% of pairs were in order, and changes were worse than predicting none. A melt compensates each charge and these cells don't, and the errors follow the defect's charge, by about 1 eV for each unit.", "definitions": "A level is the Fermi level at which two relaxed charges are equal in energy, whatever barrier lies between them. A vertical level keeps the atoms of its first charge, and has no attraction between electron and hole. Each method's edges are its own highest filled and lowest empty levels of the same cell with nothing added. They can be tail states, and they and the film's own traps can lie on the miscoordinated atoms that a fast quench leaves. U is the level at which a charge gains an electron less that at which it loses one. It is given only at sites where every carrier is on or beside the defect, and the spin on the S changes in both steps with no bond between anions made or broken, so its mean needn't be the difference of the mean levels. A carrier counts as spread if under about half of it lies in a sphere of 15 atoms' volume. So small a cell can't hold a shallow, hydrogen-like state. A state with no unpaired electron is spin-restricted. Each method has its own state of each charge, which is the lowest that it found, except that one with a spread carrier has to be 0.7 eV lower to count, and one with a carrier trapped elsewhere 0.5 eV. Charges that weren't tried can be lower, as the film itself can trap further carriers. A bond is any contact within 0.45 Å of the covalent radii's sum that no third atom bridges at over 80°. Formation energies have the Fermi level at the method's own valence edge, and exchange atoms with orthorhombic S₈ and bcc Ta. They leave out what the glass itself gained, where undoing the defect shows a gain. If the S held all the change, its formal valence would be the charge plus 5. An atom's spin or share is that in its Voronoi cell.", "charges_tried": ["+1", "0", "−1"], "site": "5 of 6", "place_angstrom": [6.83, 4.14, 3.71], "bonds_of_the_Ta_that_was_there_in_r2scan": "O at 1.86, O at 1.90, O at 1.95, O at 1.96, O at 2.08, O at 2.21 Å", "the_host_cells_atoms_by_number_of_bonds_in_r2scan": {"O": {"2": 46, "3": 28, "4": 1}, "Ta": {"5": 4, "6": 22, "7": 4}}, "structure_before_relaxing_made_from_the_r2scan_host": {"lattice_angstrom": [[11.188, -0.169, 0.145], [-0.169, 11.082, -0.002], [0.145, -0.003, 11.201]], "positions_angstrom": {"O1": [6.1, 0.51, 3.44], "O2": [3.11, 2.19, 7.35], "O3": [4.38, 4.87, 0.02], "O4": [6.13, 5.09, 5.58], "O5": [0.82, 10.47, 2.0], "O6": [4.6, 9.61, 4.82], "O7": [9.09, 10.78, 1.97], "O8": [0.57, 0.98, 8.39], "O9": [0.73, 4.13, 7.54], "O10": [9.71, 7.68, 3.4], "O11": [3.5, 2.63, 1.59], "O12": [9.59, 8.35, 9.29], "O13": [4.01, 9.97, 1.25], "O14": [8.76, 10.92, 9.41], "O15": [4.6, 9.09, 10.07], "O16": [3.33, 5.51, 2.93], "O17": [3.1, 0.1, 9.02], "O18": [5.71, 1.5, 1.23], "O19": [4.59, 2.23, 10.13], "O20": [6.05, 4.83, 8.09], "O21": [6.39, 0.8, 9.21], "O22": [9.71, 0.14, 6.88], "O23": [9.81, 6.3, 5.38], "O24": [10.11, 3.0, 6.06], "O25": [3.86, 6.84, 5.2], "O26": [0.37, 4.98, 4.87], "O27": [10.15, 3.55, 3.37], "O28": [6.95, 10.17, 12.5], "O29": [2.79, 3.98, 9.33], "O30": [-0.03, 6.55, 7.56], "O31": [8.14, 2.35, 8.05], "O32": [9.14, 8.61, 0.85], "O33": [0.93, 9.66, 8.52], "O34": [7.57, 3.11, 5.21], "O35": [7.09, 9.66, 7.77], "O36": [0.01, 6.6, 10.35], "O37": [0.49, 1.55, 3.14], "O38": [0.89, 6.17, 2.88], "O39": [8.79, 1.08, 3.94], "O40": [1.52, 7.44, 5.15], "O41": [5.89, 5.18, 2.36], "O42": [2.36, 9.25, 3.44], "O43": [8.45, 7.59, 7.0], "O44": [1.82, 1.86, 10.88], "O45": [2.09, 7.64, 9.39], "O46": [1.74, 10.23, 5.74], "O47": [2.69, 7.3, 1.06], "O48": [7.92, 6.28, 9.79], "O49": [4.79, 10.83, 7.16], "O50": [7.19, 0.45, 6.14], "O51": [6.9, 3.79, 10.48], "O52": [0.43, 8.21, 1.3], "O53": [1.65, 4.66, 0.56], "O54": [2.71, 4.32, 5.5], "O55": [5.72, 6.98, 11.16], "O56": [10.16, 5.57, 1.59], "O57": [7.99, 1.14, 0.3], "O58": [3.09, 0.8, 3.71], "O59": [7.5, 2.82, 2.52], "O60": [0.53, 1.07, 5.44], "O61": [8.24, 5.35, 3.58], "O62": [7.25, 9.03, 10.39], "O63": [5.06, 3.07, 3.88], "O64": [3.33, 8.65, 7.23], "O65": [7.87, 9.23, 5.02], "O66": [10.68, -0.37, -0.19], "O67": [5.18, 7.85, 2.11], "O68": [5.91, 7.12, 8.54], "O69": [3.61, 5.64, 7.52], "O70": [5.64, 2.48, 7.24], "O71": [10.62, 9.77, 4.23], "O72": [2.04, 9.85, 10.88], "O73": [10.64, 8.9, 6.71], "O74": [8.71, 4.79, 7.34], "O75": [5.92, 7.94, 6.22], "Ta76": [8.67, 10.23, 11.2], "Ta77": [4.54, 1.67, 2.87], "Ta78": [6.48, 2.0, 10.72], "Ta79": [2.9, 3.38, -0.1], "Ta80": [3.0, 8.69, 5.35], "Ta81": [2.57, 3.99, 7.44], "Ta82": [1.21, 0.3, 10.06], "Ta83": [7.77, 7.99, 8.67], "Ta84": [10.18, 5.46, 3.55], "Ta85": [0.65, 6.26, 0.85], "Ta86": [8.11, 0.46, 7.83], "Ta87": [3.06, 9.19, 9.05], "Ta88": [5.53, 8.94, 0.55], "Ta89": [11.35, 10.69, 7.07], "Ta90": [5.21, 6.3, 6.72], "Ta91": [6.24, 5.57, 9.9], "Ta92": [4.51, 6.12, 1.58], "Ta93": [7.18, 3.6, 6.96], "Ta94": [10.26, 9.18, 2.29], "Ta95": [4.57, 1.22, 8.19], "Ta96": [10.3, 2.02, 4.45], "Ta97": [7.61, 0.88, 2.38], "Ta98": [10.47, 4.8, 6.7], "Ta99": [0.14, 7.77, 8.89], "Ta100": [9.44, 8.26, 5.37], "Ta101": [1.36, 0.01, 3.9], "Ta102": [2.2, 5.79, 4.43], "Ta103": [6.16, 9.85, 5.91], "Ta104": [2.3, 9.15, 1.49], "S105": [6.83, 4.14, 3.71]}}, "gap_in_hse06_ev": 4.89, "gap_in_r2scan_ev": 3.77, "levels": [{"charges": "+1/0", "above_valence_edge_in_hse06_ev": 4.22, "below_conduction_edge_in_hse06_ev": 0.67, "above_valence_edge_in_r2scan_ev": 3.22}, {"charges": "0/−1", "above_valence_edge_in_hse06_ev": 1.92, "below_conduction_edge_in_hse06_ev": 2.97, "above_valence_edge_in_r2scan_ev": 1.24}, {"charges": "+1/−1", "above_valence_edge_in_hse06_ev": 3.07, "below_conduction_edge_in_hse06_ev": 1.82, "above_valence_edge_in_r2scan_ev": 2.23}], "vertical_levels": [{"from_charge": "0", "to_charge": "+1", "above_valence_edge_in_hse06_ev": 0.69, "below_conduction_edge_in_hse06_ev": 4.2}, {"from_charge": "0", "to_charge": "−1", "above_valence_edge_in_hse06_ev": 3.73, "below_conduction_edge_in_hse06_ev": 1.16}, {"from_charge": "−1", "to_charge": "0", "above_valence_edge_in_hse06_ev": 0.39, "below_conduction_edge_in_hse06_ev": 4.49}], "u_by_charge_in_hse06_ev": {"0": -2.31}, "states_in_hse06": [{"charge": "+1", "unpaired_electrons": 0, "lowest_of_the_charges_tried_at_fermi_levels": "below 3.07 eV", "formation_energy_in_r2scan_ev": 5.97, "correction_included_in_hse06_ev": -0.12, "bonds_of_the_added_S": "O at 1.47, O at 1.47, O at 1.48, O at 1.48 Å", "unpaired_electrons_tried_in_either_method": [0], "starts": {"HSE06": 1, "r²SCAN": 9}, "largest_force_ev_per_angstrom": 0.027, "relaxed_positions_of_atoms_that_moved_over_0.15_angstrom": {"O2": [3.13, 2.33, 7.55], "O3": [4.3, 4.7, 0.46], "O4": [6.02, 5.34, 6.12], "O11": [3.4, 2.4, 1.65], "O13": [4.12, 9.78, 1.31], "O15": [4.62, 8.88, 10.12], "O16": [3.43, 5.48, 3.12], "O18": [5.81, 1.57, 1.36], "O20": [6.22, 4.43, 8.51], "O21": [6.41, 0.98, 9.2], "O23": [9.69, 6.25, 5.27], "O29": [2.72, 4.05, 9.53], "O31": [8.1, 2.47, 7.85], "O34": [7.22, 3.67, 4.72], "O39": [8.77, 1.23, 3.84], "O41": [5.99, 4.82, 2.84], "O47": [2.97, 7.22, 1.18], "O48": [8.23, 6.33, 9.69], "O51": [7.07, 3.85, 10.89], "O52": [0.55, 8.11, 1.24], "O53": [1.56, 4.55, 0.69], "O54": [2.67, 4.5, 5.73], "O55": [5.85, 6.75, 11.24], "O58": [3.03, 0.6, 3.73], "O59": [7.56, 3.05, 2.46], "O61": [8.22, 5.26, 3.24], "O63": [4.71, 2.8, 4.1], "O67": [5.47, 7.69, 2.16], "O68": [6.09, 6.98, 8.58], "O69": [3.59, 5.71, 7.77], "O70": [5.61, 2.47, 7.03], "O75": [5.88, 8.19, 6.39], "Ta77": [4.49, 1.54, 2.99], "Ta79": [2.88, 3.31, 0.08], "Ta81": [2.5, 4.09, 7.68], "Ta83": [7.8, 8.09, 8.53], "Ta88": [5.62, 8.78, 0.57], "Ta90": [4.99, 6.61, 6.87], "Ta91": [6.66, 5.55, 9.98], "Ta92": [4.54, 6.04, 1.76], "Ta93": [6.96, 3.76, 6.9], "Ta103": [6.19, 9.98, 5.82], "S105": [7.23, 4.19, 3.33]}}, {"charge": "0", "unpaired_electrons": 1, "carriers": "on or beside the defect", "formation_energy_in_r2scan_ev": 9.2, "bonds_of_the_added_S": "O at 1.48, O at 1.50, O at 1.56, O at 2.02 Å", "atoms_with_most_spin": [{"atom": "S105", "spin": 0.39}, {"atom": "O41", "spin": 0.19, "from_the_added_atom_angstrom": 2.0, "bonds": "Ta at 1.78, S at 2.02 Å"}, {"atom": "O34", "spin": 0.16, "from_the_added_atom_angstrom": 1.6, "bonds": "S at 1.56, Ta at 2.04 Å"}], "other_minima": [{"uncorrected_energy_over_this_in_hse06_ev": 0.1, "unpaired_electrons": 1}], "unpaired_electrons_tried_in_either_method": [1], "starts": {"HSE06": 2, "r²SCAN": 13}, "largest_force_ev_per_angstrom": 0.037, "relaxed_positions_of_atoms_that_moved_over_0.15_angstrom": {"O4": [6.13, 5.21, 5.82], "O16": [3.47, 5.55, 3.01], "O18": [5.82, 1.63, 1.31], "O20": [6.05, 4.73, 8.23], "O31": [8.09, 2.41, 7.86], "O34": [7.54, 3.34, 4.91], "O41": [6.11, 5.05, 2.22], "O59": [7.61, 2.99, 2.54], "O61": [8.21, 5.16, 3.48], "O63": [4.91, 2.98, 3.96], "Ta90": [5.16, 6.37, 6.84], "Ta92": [4.71, 6.0, 1.66], "Ta93": [7.04, 3.72, 6.85], "S105": [7.26, 4.04, 3.54]}}, {"charge": "−1", "unpaired_electrons": 0, "carriers": "on or beside the defect", "lowest_of_the_charges_tried_at_fermi_levels": "above 3.07 eV", "formation_energy_in_r2scan_ev": 10.44, "correction_included_in_hse06_ev": 0.24, "bonds_of_the_added_S": "O at 1.52, O at 1.55, O at 1.56 Å", "unpaired_electrons_tried_in_either_method": [0, 2], "starts": {"HSE06": 1, "r²SCAN": 19}, "largest_force_ev_per_angstrom": 0.032, "relaxed_positions_of_atoms_that_moved_over_0.15_angstrom": {"O3": [4.17, 4.79, 0.11], "O4": [6.15, 5.27, 6.12], "O11": [3.44, 2.49, 1.62], "O15": [4.6, 9.26, 9.97], "O16": [3.64, 5.55, 3.01], "O18": [5.83, 1.62, 1.4], "O20": [6.32, 4.55, 8.65], "O29": [2.7, 3.8, 9.38], "O34": [7.57, 3.41, 5.11], "O38": [1.01, 6.03, 2.85], "O41": [6.34, 5.46, 1.23], "O48": [8.05, 6.42, 9.99], "O51": [7.11, 3.69, 10.78], "O53": [1.53, 4.53, 0.59], "O55": [5.35, 7.07, 10.93], "O59": [7.6, 2.91, 2.73], "O61": [8.26, 5.11, 3.52], "O63": [4.8, 2.88, 4.06], "O67": [5.3, 7.88, 2.02], "O68": [6.1, 6.99, 8.56], "O69": [3.66, 5.59, 7.72], "O75": [5.85, 8.14, 6.36], "Ta90": [5.1, 6.51, 6.88], "Ta91": [6.5, 5.57, 10.29], "Ta92": [4.66, 6.12, 1.5], "Ta93": [7.1, 3.77, 7.11], "S105": [7.21, 4.04, 3.74]}}]}